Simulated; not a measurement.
{"formula": "Pb3In2Cl8", "space_group": "C2/m", "property": "Bader charges", "method": {"name": "r²SCAN+rVV10, with Bader's analysis of the density", "program": "our DFT code", "known_error": "In our tests on over 100 crystals, our DFT code's and VASP's mean charges of an element differed by 0.01 e in the median, and by about 0.3 e at most, in perchlorates, where our DFT code's match a calculation with all the electrons."}, "notes": ["A Bader charge is not an oxidation state: in a salt it's usually smaller, and in an alloy it also counts how the atoms share the space.", "Our own script averages the atoms' charges, and gives any maximum of the density on a bond between two like atoms of a non-metal or metalloid to those atoms.", "The values leave out spin–orbit coupling.", "The remaining notes are on the crystal's structure and ground state.", "Without spin–orbit coupling, the gap in r²SCAN+rVV10 of a halide of Tl or Pb is typically about 10% too narrow.", "With spin–orbit coupling a gap in r²SCAN+rVV10 is usually too narrow, so it needn't be nearer the real one than the gap without."], "values": {"mean_charges_e": {"Pb": 1.32, "In": 0.82, "Cl": -0.7}, "mean_basin_volumes_Å3": {"Pb": 24.2, "In": 32.0, "Cl": 35.1}}, "structure": {"cell": {"a": 14.33, "b": 8.518, "c": 7.27, "beta": 89.73}, "sites": [["Pb", "2a", 0, 0, 0], ["Pb", "4h", 0, 0.2576, 0.5], ["In", "4i", 0.2802, 0, 0.9965], ["Cl", "4i", 0.1117, 0, 0.3327], ["Cl", "4i", 0.385, 0, 0.6462], ["Cl", "8j", 0.1111, 0.2431, 0.8296]], "relaxed_in": "r²SCAN+rVV10", "starting_structure": "a calculated one from the Alexandria database"}, "ground_state": {"method": "r²SCAN+rVV10", "program": "our DFT code", "energy_above_hull_meV_per_atom": 100, "magnetic_order": "none"}, "notes_on_the_results": {"notes": ["The basins leave out 6% of the cell, where the density is under 0.001 electrons per bohr³."]}, "run_times": {"this_property": ["Our DFT code, r²SCAN+rVV10 single point with Bader charges (13 atoms, 90 k-points): 12 s on 16 vCPUs (Intel Xeon)."]}}